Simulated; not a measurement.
{"formula": "Cr3BO6", "space_group": "Pnma", "property": "electronic permittivity and Born charges", "method": {"name": "HSE06 perturbation theory, with the ions held, on the structure from r²SCAN+U (U = 1 eV on Cr), in its magnetic order and averaged over that order's domains", "program": "dft", "known_error": "In our tests of HSE06 on 15 magnetic insulators, beside four in which it gave no value or didn't finish, the electronic permittivity was typically 6% from the measured one, and no crystal's mean error was much over 10%, except in two compounds of Eu, whose values were 20 and 51% too high."}, "notes": ["The indices and the reflectance, at normal incidence, hold well below the gap and above the vibrations, and the polarisability is by Clausius and Mossotti's relation. A single permittivity is a mean over directions, and the single index and the reflectance follow from the mean electronic permittivity. The principal indices are listed lowest first, and the birefringence is their spread.", "Tensors have x along a and y in the plane of a and b, and a Born tensor is that of the atom at its site's listed position, with a row for each direction of the field. An element's sites are numbered in the structure's order.", "The structure's stability wasn't tested in HSE06.", "The remaining notes are on the crystal's structure and ground state.", "In our tests on oxides, the gap in r²SCAN with a U missed measured ones by 0.5 eV on average, and was about as often too wide as too narrow.", "r²SCAN+U can choose the wrong magnetic order, or give one to a crystal that really has none."], "caution": "The crystal's structure or ground state is in some doubt; see the notes after the results.", "structure": {"cell": {"a": 9.891, "b": 8.406, "c": 4.426}, "sites": [["Cr", "4c", 0.0954, 0.25, 0.0228], ["Cr", "8d", 0.1282, 0.5695, 0.5016], ["B", "4c", 0.2787, 0.25, 0.5793], ["O", "4c", 0.2769, 0.25, 0.2535], ["O", "4c", 0.4186, 0.25, 0.7162], ["O", "8d", 0.0326, 0.0815, 0.2664], ["O", "8d", 0.2112, 0.1098, 0.7278]], "relaxed_in": "r²SCAN+U (U = 1 eV on Cr)", "starting_structure": "a measured one from the Crystallography Open Database"}, "values": {"electronic_permittivity": 4.53, "refractive_index": 2.13, "principal_refractive_indices": [2.093, 2.143, 2.146], "birefringence": 0.053, "reflectance_below_the_gap": 0.13, "electronic_polarisability_Å3_per_formula_unit": 11.9, "electronic_permittivity_tensor": [[4.59, 0, 0], [0, 4.6, 0], [0, 0, 4.38]], "born_charges_e": [{"site": "Cr1", "mean": 3.42, "tensor": [[3.5, 0, -0.38], [0, 3.25, 0], [-0.36, 0, 3.5]]}, {"site": "Cr2", "mean": 3.14, "tensor": [[3.23, 0.22, -0.15], [0.29, 3.38, -0.16], [0.11, -0.41, 2.8]]}, {"site": "B", "mean": 2.45, "tensor": [[2.2, 0, 0.02], [0, 2.19, 0], [-0.12, 0, 2.94]]}, {"site": "O1", "mean": -2.03, "tensor": [[-1.8, 0, 0.04], [0, -1.69, 0], [0.17, 0, -2.6]]}, {"site": "O2", "mean": -1.98, "tensor": [[-2.17, 0, 0.12], [0, -1.89, 0], [0.51, 0, -1.88]]}, {"site": "O3", "mean": -2.03, "tensor": [[-2.05, -0.06, 0.46], [-0.03, -2.16, 1.03], [0.36, 0.85, -1.88]]}, {"site": "O4", "mean": -2.04, "tensor": [[-2.05, -0.24, -0.17], [-0.19, -2.16, -0.17], [-0.05, -0.32, -1.9]]}]}, "ground_state": {"method": "r²SCAN+U", "program": "dft", "energy_above_hull_meV_per_atom": 21, "magnetic_order": "antiferromagnetic", "kind_of_order_is_decided_in_this_method": false}, "notes_on_the_results": {"notes": ["The remaining notes are on the crystal's structure and ground state.", "The magnetic order is undecided, since the lowest states are too close to rank with confidence.", "The gap depends on the order: in r²SCAN+U and on the same k-points, another state, with a net moment of 3.0 μB per formula unit, has a gap that is 0.14 eV narrower.", "In its magnetic order, a distortion shifts atoms by up to 0.01 Å, which is averaged out in the structure that is given."]}, "run_times": {"this_property": ["HSE06 single point (40 atoms, 16 k-points, spin-polarised): 2.1 min on 16 vCPUs (AMD EPYC).", "HSE06 DFPT permittivity and Born charges with their ground state (40 atoms, 16 k-points, spin-polarised): 33 min on 32 vCPUs (AMD EPYC).", "Together these used 18 vCPU-hours."]}}